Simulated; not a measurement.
{"formula": "Mg2Sn2AsP3", "space_group": "C2", "property": "Seebeck coefficient against doping and temperature", "of": {"carriers": "holes"}, "method": {"name": "Boltzmann equation at a constant relaxation time, on r²SCAN's bands with spin–orbit coupling and without rVV10", "program": "The DFT code and BoltzTraP2 26.3.1"}, "notes": ["BoltzTraP2 interpolated the bands from 494 k-points that symmetry leaves distinct, and misses further points near the edges by about 2 meV.", "Each mass is that of one parabolic band with as many holes and the same conductivity or Seebeck coefficient.", "The values without an axis are for grains of all orientations side by side. In so low a symmetry the axes are the conductivity's principal ones, which are found anew at each doping and temperature.", "While one sign of carrier conducts, the coefficient depends on how the relaxation time changes with energy, and not on its length. The second set of values has scattering in proportion to the density of states, which in doped crystals missed measurements by more, nearly always falling short, and sometimes had the wrong sign.", "Doping only moves the Fermi level in the static crystal's bands, which is crude at 10²¹ per cm³. Phonon drag and polarons are left out, and whether the crystal can be so doped or so heated isn't calculated.", "The remaining notes are on the crystal's structure and ground state.", "The gap in r²SCAN+rVV10 is typically 20 to 30% too narrow, by our tests."], "caution": "Some of these results are doubtful; see the notes after them.", "structure": {"cell": {"a": 12.981, "b": 5.911, "c": 5.949, "beta": 117.08}, "sites": [["Mg", "4c", 0.129, 0, 0.871], ["Sn", "4c", 0.1257, 0.4899, 0.3791], ["As", "2a", 0, 0.7481, 0], ["P", "2b", 0, 0.2456, 0.5], ["P", "4c", 0.2496, 0.2421, 0.2555]], "relaxed_in": "r²SCAN+rVV10", "starting_structure": "a calculated one from the Open Quantum Materials Database"}, "values": {"net_doping_per_cm3": [1e+18, 1e+19, 1e+20, 1e+21], "seebeck_coefficient_microvolt_per_K": {"300 K": [483, 297, 155, 64], "600 K": [638, 442, 259, 114], "900 K": [713, 515, 322, 150]}, "seebeck_coefficient_with_scattering_by_density_of_states_microvolt_per_K": {"300 K": [352, 170, 62, 32], "600 K": [503, 309, 144, 55], "900 K": [592, 396, 212, 79]}, "seebeck_coefficient_by_axis_microvolt_per_K": {"best conducting": {"300 K": [464, 279, 141, 60], "600 K": [620, 424, 244, 109], "900 K": [699, 502, 310, 145]}, "second": {"300 K": [501, 312, 158, 65], "600 K": [644, 447, 262, 114], "900 K": [714, 517, 323, 150]}, "third": {"300 K": [511, 326, 180, 70], "600 K": [667, 470, 283, 122], "900 K": [732, 534, 339, 158]}}, "conductivity_over_relaxation_time_1e18_per_ohm_m_s": {"300 K": [0.047, 0.45, 4.0, 34], "600 K": [0.038, 0.38, 3.7, 33], "900 K": [0.034, 0.34, 3.4, 30]}, "conductivity_over_relaxation_time_by_axis_1e18_per_ohm_m_s": {"best conducting": {"300 K": [0.074, 0.7, 5.6, 40], "600 K": [0.052, 0.52, 4.8, 39], "900 K": [0.043, 0.43, 4.2, 36]}, "second": {"300 K": [0.04, 0.4, 3.8, 33], "600 K": [0.036, 0.36, 3.5, 32], "900 K": [0.033, 0.33, 3.3, 30]}, "third": {"300 K": [0.025, 0.25, 2.5, 29], "600 K": [0.026, 0.26, 2.7, 28], "900 K": [0.026, 0.26, 2.6, 26]}}, "undoped_seebeck_coefficient_microvolt_per_K": {"900 K": -391}, "undoped_seebeck_coefficient_with_scattering_by_density_of_states_microvolt_per_K": {"900 K": -857}, "undoped_seebeck_coefficient_by_axis_microvolt_per_K": {"best conducting": {"900 K": -300}, "second": {"900 K": -418}, "third": {"900 K": -472}}, "undoped_conductivity_over_relaxation_time_1e18_per_ohm_m_s": {"900 K": 0.00028}, "undoped_conductivity_over_relaxation_time_by_axis_1e18_per_ohm_m_s": {"best conducting": {"900 K": 0.00031}, "second": {"900 K": 0.00028}, "third": {"900 K": 0.00025}}, "undoped_carriers_of_each_sign_per_cm3": {"900 K": 2500000000000000.0}, "fermi_level_below_the_valence_band_top_eV": {"300 K": [-0.07, 0.0, 0.08, 0.24], "600 K": [-0.22, -0.1, 0.03, 0.22], "900 K": [-0.41, -0.23, -0.04, 0.19]}, "conductivity_mass_in_electron_masses": {"300 K": [0.6, 0.63, 0.71, 0.82], "600 K": [0.74, 0.74, 0.77, 0.85], "900 K": [0.82, 0.82, 0.84, 0.92]}, "seebeck_mass_in_electron_masses": {"300 K": [0.92, 1.0, 1.4, 2.2], "600 K": [1.5, 1.6, 1.7, 2.1], "900 K": [1.8, 1.8, 1.9, 2.0]}, "highest_power_factor_over_relaxation_time_1e10_W_per_m_K2_s": {"300 K": 14, "600 K": 43, "900 K": 69}, "doping_at_that_power_factor_per_cm3": {"300 K": 9e+20, "600 K": 9e+20, "900 K": 1e+21}, "seebeck_coefficient_at_that_power_factor_microvolt_per_K": {"300 K": 68, "600 K": 119, "900 K": 150}, "with_a_coefficient_of_at_least_100_microvolt_per_K": {"highest_power_factor_over_relaxation_time_1e10_W_per_m_K2_s": {"300 K": 13}, "doping_at_that_power_factor_per_cm3": {"300 K": 3e+20}, "seebeck_coefficient_at_that_power_factor_microvolt_per_K": {"300 K": 101}}, "gap_of_these_bands_eV": 1.58}, "ground_state": {"method": "r²SCAN+rVV10", "program": "dft", "energy_above_hull_meV_per_atom": 2, "magnetic_order": "none"}, "notes_on_the_results": {"notes": ["The bands have a gap of 1.58 eV, against a gap of 1.60 eV without spin–orbit coupling.", "Within 0.3 eV of their top, the valence bands have maxima at Γ (one valley), at Γ (one valley, 0.08 eV lower) and at Γ (one valley, 0.20 eV lower).", "The undoped values hang on the gap, and the coefficient above all on the assumption that electrons and holes have the same relaxation time. At 900 K they hold only for a perfect crystal, since a real one's defects can outnumber so few carriers. At 900 K the coefficient can be tens of μV/K off, since the sums count no state over 18 kT from the Fermi level. At 300 and 600 K the gap is too wide for the sums to give them.", "The highest power factor is sought among the dopings of 10¹⁷ to 10²¹ per cm³ that give the coefficient the carriers' own sign, and leave the Fermi level within 0.5 eV of the gap. At 900 K it is still rising at one of those limits. At 300 K its coefficient is under 100 μV/K in size, so the carriers' own conduction of heat would leave a poor thermoelectric."], "on_the_method": {"known_error": "In our only tests with gaps over 1 eV in r²SCAN, on three oxides and TiCoSb, whose gaps reach 2.2 eV, it fell short of all 14 measured coefficients, typically by a third."}}, "run_times": {"this_property": ["r²SCAN single point, 2 runs (8 atoms): 9 s (48 k-points) and 20 s (200 k-points) on 4 vCPUs (AMD EPYC).", "r²SCAN single point with band energies, 2 runs (8 atoms, 48 k-points): 12 s (bands at 20 k-points) and 25 s (bands at 106 k-points) on 4 vCPUs (AMD EPYC).", "r²SCAN+SOC single point with band energies, 4 runs (8 atoms, 48 k-points): from 17 s (bands at 18 k-points) to 47 s (bands at 240 k-points) on 16 vCPUs (AMD EPYC), summing to 2.2 min.", "BoltzTraP2, band interpolation and Boltzmann transport (8 atoms, 18 bands, 494 irreducible k-points): 41 s on 4 vCPUs (AMD EPYC).", "BoltzTraP2, band interpolation and search for valleys (8 atoms, 18 bands, 494 irreducible k-points): 34 s on 4 vCPUs (AMD EPYC).", "Together these used 44 vCPU-minutes."]}}